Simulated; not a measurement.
{"formula": "Fe3Pt5", "space_group": "Cmmm", "property": "orbital make-up of the electronic states", "method": {"name": "r²SCAN, with Löwdin's projections of the states", "program": "our DFT code", "known_error": "In our tests on 61 crystals, our DFT code and VASP agreed within 0.05 eV on a centre and 1 point on a share nine times in ten, but another choice of orbitals often changes a share by 10 to 60% of itself, and typically moves a centre by 0.1 eV, or by 0.3 for an early metal's d and 0.7 for a metal's p."}, "notes": ["Our DFT code projects the states on free atoms' orbitals, made orthogonal by Löwdin's method, and our own script averages over energy, so counts and shares are approximate.", "A shell's centre is the mean energy of the middle 80% of its filled states, over all its element's atoms, and its marks are the means around their 10% and 90% points. Its count includes its share of the bonds, so a formally empty shell has one too.", "Energies are from the Fermi level, and states are counted down to −12 eV. A shell may have gaps between its marks, so its centre is a mean and needn't be a level. Weight in a distant band can pull a mark far out, and the centre too.", "Densities of states are of both spins, and are converged to about 5%, except beside narrow peaks and in dips. Those at the Fermi level are averaged over about 0.1 eV, so beside a steep edge they take in its tail.", "The rest of the states lies in shells that aren't named, such as most elements' outer s, or in no orbital, as between the atoms. Most metals' empty p shells aren't projected on, so their neighbours' counts and shares take in part of that weight.", "These states are calculated without spin–orbit coupling, which would split Pt 5d.", "The remaining notes are on the crystal's structure and ground state.", "r²SCAN puts the magnetic metals Cr, Fe and Co too low in energy beside many of their compounds, so one that has been made can seem unstable, most of all where that element is among its competing phases.", "r²SCAN can give a metal moments that are too large, or that the real one lacks, and can choose the wrong order."], "values": {"filled_shells": {"Fe 3d": {"electrons_per_atom": 6.4, "centre_eV": -3.65, "lower_mark_eV": -5.8, "upper_mark_eV": -0.9}, "Pt 5d": {"electrons_per_atom": 9.0, "centre_eV": -3.69, "lower_mark_eV": -6.2, "upper_mark_eV": -1.2}}, "states_at_the_fermi_level_per_eV_per_atom": 0.42, "mean_states_per_eV_per_atom_in_ranges_from_the_fermi_level": {"−1.5 to 0 eV": 0.84, "−0.3 to 0 eV": 0.72, "0 to 0.3 eV": 0.39, "0 to 1.5 eV": 0.9}, "shares_at_the_fermi_level_percent": {"Pt 5d": 42, "Fe 3d": 40, "the rest": 18}, "states_at_the_fermi_level_per_eV_per_atom_of_its_element": {"Fe 3d": 0.45, "Pt 5d": 0.28}}, "structure": {"cell": {"a": 7.648, "b": 7.756, "c": 3.862}, "sites": [["Fe", "2a", 0, 0, 0], ["Fe", "4j", 0, 0.2541, 0.5], ["Pt", "2b", 0.5, 0, 0], ["Pt", "4e", 0.25, 0.25, 0], ["Pt", "4h", 0.235, 0, 0.5]], "relaxed_in": "r²SCAN", "starting_structure": "a calculated one from the Alexandria database"}, "ground_state": {"method": "r²SCAN", "program": "our DFT code", "energy_above_hull_meV_per_atom": 1, "magnetic_order": "antiferromagnetic"}, "notes_on_the_results": {"notes": ["Within 1.5 eV of the Fermi level the density of states, per eV and atom and averaged over about 0.1 eV, is highest (1.29) at +0.90 eV. Within 1.5 eV of the Fermi level it is lowest (0.38) at +0.10 eV."]}, "run_times": {"this_property": ["Our DFT code, r²SCAN single point with density of states (16 atoms, 252 k-points, 1,224-point k-mesh for the density of states, spin-polarised): 83 s on 16 vCPUs (AMD EPYC)."]}}